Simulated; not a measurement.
{"formula": "CaGa2Se4", "space_group": "I422", "property": "point defect", "of": {"defect": "Ga on Ca's site"}, "method": {"name": "DD-RSH-CAM supercell at one k-point, with the atoms held where r²SCAN+rVV10 left them after a search in PBEsol, and corrected for its size", "program": "VASP 6.6.1, with our DFT code for the band gap and the permittivities, and pydefect 0.10.1 for the correction"}, "notes": ["Charges from +1 to −3 were calculated, in a supercell of 56 atoms whose images lie 12.3 Å apart. There, at one mean-value k-point, away from Γ, VASP relaxed 23 defect structures with PBEsol, and then, with r²SCAN+rVV10, the best at each charge that the defect held. A relaxation stops, often at its first step in the second functional, once it is predicted to gain under 4 meV more in the first or 8 meV in the second, and that gain is counted. One that runs out of steps may have up to 50 meV left. The size correction (after Kumagai and Oba) uses a static permittivity of 11.6 to 18.2 by axis.", "The remaining notes are on the crystal's structure and ground state.", "The gap in r²SCAN+rVV10 is typically 20 to 30% too narrow, by our tests."], "caution": "Some of these results are doubtful; see the notes after them.", "values": {"host_band_gap_eV": 3.12, "stable_charges": [1, -1], "further_charges_may_be_stable": true, "transition_levels": [{"charges": "+1/-1", "above_valence_band_eV": 1.25, "below_conduction_band_eV": 1.87}]}, "structure": {"cell": {"a": 7.487, "c": 6.196}, "sites": [["Ca", "2a", 0, 0, 0], ["Ga", "4c", 0, 0.5, 0], ["Se", "8j", 0.1749, 0.6749, 0.25]], "relaxed_in": "r²SCAN+rVV10", "starting_structure": "a calculated one from the Alexandria database"}, "ground_state": {"method": "r²SCAN+rVV10", "program": "our DFT code", "energy_above_hull_meV_per_atom": 34, "magnetic_order": "none"}, "notes_on_the_results": {"notes": ["VASP then ran DD-RSH-CAM on five of the defect's structures and on the perfect cell, with the atoms held. Those are the states that were stable in r²SCAN or might become so, and the hybrid hasn't tested any other charge. The valence-band top is the perfect cell's highest level, moved by r²SCAN's step from its k-point to the true top, and the gap of 3.1 eV is DD-RSH-CAM's by our DFT code. DD-RSH-CAM's share of exact exchange falls from 100% at short range to 16% at long range, which is the inverse of the crystal's electronic permittivity, and is half way between at 0.4 Å.", "As the Fermi level rises through the gap, the defect's charge goes from +1 to −1. (+1/−1) lies 1.25 eV above the valence-band top and 1.87 eV below the conduction-band bottom. It takes more than one electron at once, but there the charge 0 lies 0.03 eV higher, so near that a negative U isn't shown.", "Counting from the valence-band top, the study from r²SCAN+rVV10's energies, in HSE06's gap of 2.6 eV, has (+1/0) at 0.85 eV; (0/−1) at 0.95 eV. That puts (+1/0) 1.77 eV and (0/−1) 1.68 eV below HSE06's conduction-band bottom. That study's energy at a charge of 0 isn't plain r²SCAN's, whose self-interaction tends to spread a carrier. The trapped hole's energy is taken from its orbital, as calculated in the same structure without that carrier.", "At a charge of +1, it has 4 Se at 2.58 Å, where Ca had 8 Se at 3.17 Å and 4 Ga at 3.74 Å (of which 4 Ga are now 4.03 Å away and 4 Se are now 4.28 Å away), and lies 1.6 Å off the site. At a charge of −1, it has 8 Se at 3.01 to 3.40 Å and 1 Ca at 3.53 Å, where Ca had 8 Se at 3.17 Å and 4 Ga at 3.74 Å (of which 4 Ga are now 4.57 Å away and 4 Se are now 5.14 Å away), and lies 2.7 Å off the site.", "With self-interaction taken out, the study in r²SCAN traps a hole 0.95 eV from the valence-band top, at a charge of 0. Methods can differ by half an eV or more on such a carrier, even on one structure.", "At a charge of −1 it has moved so far that it is really an interstitial beside a vacancy. Only the nearest neighbours are listed, so longer bonds may be left out.", "The remaining notes are on the crystal's structure and ground state.", "The crystal lies 34 meV per atom above another structure of this formula, a measured one (COD 1537523) in space group Fddd."], "on_the_method": {"known_error": "This sort of defect wasn't checked systematically, but donors' levels deeper than 0.1 eV were 0.4 eV from measured ones on average, and anion vacancies' 0.2 eV."}}, "run_times": {"this_property": ["Our DFT code, r²SCAN DFPT permittivity and Born charges with their ground state (7 atoms, 5×5×5 k-mesh, further k-points of its own for the field's response): 17 s on 16 vCPUs (Intel Xeon).", "Our DFT code, RPA@r²SCAN dielectric matrix at one q-point with its ground state (7 atoms, 4 k-points, 724 empty bands, 150 eV screening cutoff): 21 s on 16 vCPUs (Intel Xeon).", "Our DFT code, DD-RSH-CAM single point (7 atoms, 45 k-points): 21 s on 16 vCPUs (Intel Xeon).", "Our DFT code, DD-RSH-CAM's screened stand-in single point with band energies (7 atoms, 45 k-points, bands at 6 k-points): 63 s on 16 vCPUs (Intel Xeon).", "Our DFT code, r²SCAN single point, 2 runs (7 atoms): 6 s (45 k-points) and 11 s (6×6×6 k-mesh) on 4 vCPUs (AMD EPYC).", "Our DFT code, r²SCAN single point with band energies, 4 runs (7 atoms): from 4 s (5×5×5 k-mesh, bands at 4 k-points) to 14 s (45 k-points, bands at 61 k-points) on 4 vCPUs (AMD EPYC), summing to 35 s.", "Our DFT code, HSE06 single point with band energies (7 atoms, 45 k-points, bands at 6 k-points): 69 s on 16 vCPUs (Intel Xeon).", "Our DFT code, r²SCAN DFPT Γ-point phonons, permittivity and Born charges with their ground state (7 atoms, 5×5×5 k-mesh, further k-points of its own for the field's response): 53 s on 16 vCPUs (Intel Xeon).", "pydefect, finite-size charge corrections, 32 runs: 2 to 4 s each on 4 vCPUs, summing to 84 s.", "Its runs, timed or not, include those on the perfect crystal, and the semilocal search for the defect's structures."]}}